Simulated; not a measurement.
{"formula": "Na3YbF7", "space_group": "Cm", "property": "relaxed structure and formation energy", "method": {"name": "r²SCAN", "program": "our DFT code", "known_error": "On oxides and halides in our tests, it missed measured formation enthalpies by 0.07 eV per atom and volumes by 1% on average. Its competing phases and elements may have used any of our builds. Put on one zero, their energies agreed within 0.13 meV per atom in nine of ten, but about one magnetic run in fifty ended in another state."}, "notes": ["The values with spin–orbit coupling rest on a further run, with no atom moved and the spins started along c. All the others leave it out. In our tests on six compounds, our DFT code and VASP differed by 0.01 eV per atom on average in the coupling's effect on the formation energy.", "The hull is built from a list of measured and predicted phases of these elements, in the same method. Most of those were relaxed by a learned potential and then loosely by DFT, which in a few left the potential's cell as it was.", "A label such as Na1 counts that element's sites, in the structure's order.", "The formation energy is relative to bcc Na, fcc Yb and F₂ molecules.", "Our list of phases has no other structure of this formula, so none was compared.", "r²SCAN binds trivalent Yb too weakly, by about 0.6 eV for each Yb atom beyond its usual error, and divalent YbCl₂ by 0.4, in our tests against measurement. It also puts Yb's filled 4f levels too high, which narrows the gap of a compound of divalent Yb or closes it.", "r²SCAN can give a metal moments that are too large, or that the real one lacks, and can choose the wrong order."], "caution": "Some of these results are doubtful; see the notes after them.", "values": {"formation_energy_eV_per_atom": -3.112, "energy_above_hull_meV_per_atom": 27, "cohesive_energy_eV_per_atom": 4.15, "band_gap_eV": 0.0, "states_at_fermi_level_per_eV_per_atom": 0.19, "unenhanced_sommerfeld_coefficient_mJ_per_K2_per_mol_of_atoms": 0.46, "density_g_per_cm3": 4.09, "volume_Å3_per_atom": 13.85, "magnetic_order": "ferromagnetic", "kind_of_order_is_decided_in_this_method": false, "net_moment_μB_per_formula_unit": 2.0, "formation_energy_with_spin_orbit_eV_per_atom": -3.132, "band_gap_with_spin_orbit_eV": 0.0, "states_at_fermi_level_with_spin_orbit_per_eV_per_atom": 0.18, "dimensions_of_bonding": 3, "is_polar": true, "nearest_neighbours_Å": {"Yb–F": 2.1, "Na–F": 2.26}, "neighbours": {"Na1": "7 F (5 at 2.26 to 2.32 and 2 at 2.74 Å)", "Na2": "7 F at 2.28 to 2.49 Å", "Yb": "7 F at 2.10 to 2.17 Å", "F1, F2, F3 and F5": "1 Yb at 2.10 to 2.17 Å and 3 Na at 2.26 to 2.44 Å", "F4": "1 Yb at 2.11 Å and 3 Na (1 at 2.35, 1 at 2.49 and 1 at 2.74 Å)"}, "shortest_distances_of_other_pairs_Å": {"Na–Na": 3.53, "Na–Yb": 3.53}, "lowest_mixture_of_other_formulas": [{"formula": "NaYbF4", "space_group": "I4_1/amd", "share_of_atoms": 0.545, "formation_energy_eV_per_atom": -3.779, "structure_is_by_analogy": true}, {"formula": "NaF", "space_group": "Fm-3m", "share_of_atoms": 0.364, "formation_energy_eV_per_atom": -2.951, "structure_is_from": "the Materials Project"}, {"formula": "F2", "space_group": "C2/c", "share_of_atoms": 0.091, "formation_energy_eV_per_atom": -0.048, "structure_is_from": "the Materials Project"}], "energy_above_that_mixture_meV_per_atom": 27}, "structure": {"cell": {"a": 7.757, "b": 7.674, "c": 6.291, "beta": 125.52}, "sites": [["Na", "2a", 0, 0, 0], ["Na", "4b", 0.0129, 0.2689, 0.5543], ["Yb", "2a", 0.463, 0, 0.0161], ["F", "2a", 0.1212, 0, 0.743], ["F", "2a", 0.3587, 0, 0.2611], ["F", "2a", 0.6556, 0, 0.8815], ["F", "4b", 0.1506, 0.3014, 0.2846], ["F", "4b", 0.3749, 0.238, 0.796]], "relaxed_in": "r²SCAN", "before_relaxation": {"source": "a guess, made by putting other elements into another crystal's structure, and relaxing or resizing it with learned potentials", "space_group": "Cm", "cell": {"a": 7.831, "b": 7.703, "c": 6.24, "beta": 127.28}, "sites": [["Na", "2a", 0, 0, 0], ["Na", "4b", 0.012, 0.2738, 0.5479], ["Yb", "2a", 0.4598, 0, 0.0042], ["F", "2a", 0.117, 0, 0.7182], ["F", "2a", 0.356, 0, 0.2514], ["F", "2a", 0.6525, 0, 0.8697], ["F", "4b", 0.1546, 0.3047, 0.2946], ["F", "4b", 0.3799, 0.2427, 0.7954]]}}, "notes_on_the_results": {"notes": ["DFT reaches this structure both by itself and after a learned potential has taken the relaxation's first steps. No distortion of lower symmetry was looked for, except any that an order of spins or orbitals brings, so the crystal may be unstable against one.", "The states at the Fermi level are averaged over about 0.1 eV. Its bands overlap so little that this average may be what gives it most of them, so they and the Sommerfeld coefficient are only rough.", "Through its 7 F, each Na shares edges with 6 Na and 3 Yb, and corners with 2 Na and 1 Yb. Through its 7 F, Yb shares edges with 9 Na, and corners with 3 Na.", "The magnetic order is undecided, since the lowest states are too close to rank with confidence.", "Any gap is under 0.05 eV, as the valence and conduction bands touch or nearly do. They are at most 0.02 eV apart.", "With spin–orbit coupling any gap is at most 0.04 eV.", "With an open 4f shell on Yb, the crystal may really have a gap: in our tests r²SCAN left none in NaYbS₂, to which HSE06 gave 2.2 eV."]}, "run_times": {"relaxation_and_ground_state": ["The learned potential PET-MAD, first guess at the structure, which DFT may not use (11 atoms): 24 s on 4 vCPUs (AMD EPYC).", "Our DFT code, r²SCAN single point, 4 runs (11 atoms): from 22 s (128 k-points, light settings) to 38 s (128 k-points, spin-polarised, light settings) on 4 vCPUs (Intel Xeon), summing to 2.1 min.", "Our DFT code, r²SCAN single point, 10 runs (spin-polarised): from 12 s (22 atoms, 64 k-points, light settings) to 3.3 min (44 atoms, 192 k-points) on 16 vCPUs, summing to 8.0 min.", "Our DFT code, r²SCAN relaxation, 2 runs (11 atoms, spin-polarised): 12 s (5×5×5 k-mesh, 5 steps) and 16 s (245 k-points, 6 steps) on 16 vCPUs (AMD EPYC).", "Our DFT code, r²SCAN single point with band energies, 3 runs (11 atoms, 768 k-points, spin-polarised): from 54 s (bands at 20 k-points) to 2.3 min (bands at 398 k-points) on 16 vCPUs (Intel Xeon), summing to 4.4 min.", "Our DFT code, r²SCAN single point with density of states (11 atoms, 128 k-points, 1,024-point k-mesh for the density of states, spin-polarised): 67 s on 16 vCPUs (Intel Xeon).", "Our DFT code, r²SCAN+SOC single point with density of states (11 atoms, 128 k-points, 1,024-point k-mesh for the density of states): 5.5 min on 16 vCPUs (Intel Xeon).", "Our DFT code, r²SCAN+SOC single point with band energies (11 atoms, 128 k-points, bands at 18 k-points): 18 s on 16 vCPUs (AMD EPYC).", "Together these used 5.5 vCPU-hours."]}}